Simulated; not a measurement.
{"step": "Ti(CH3NCH2)(N(CH3)2)* → Ti(N(CH3)2)* + CH3NCH2*", "face": "Ti₅Si₃(0001)", "about": "Part of a network of reactions for the thermal atomic layer deposition of Ti5Si3 on itself. The slab was cut from the crystal at rev-vdW-DF2's lattice (a = 7.444, c = 5.105 Å), and is 7.7 Å thick, with its lowest 53% of atoms held and Si and Ti outermost. In rev-vdW-DF2 it had the lowest surface energy of 13 endings of 3 low-index faces that aren't polar, each in its smallest cell, at chemical potentials midway between those of the film's equilibria with its two neighbouring solids. It's a magnet in rev-vdW-DF2, with up to 0.3 μB on an atom, and the learned potentials that proposed its structures take no spin. In rev-vdW-DF2's tests of this slab with Cl, CO and an adatom, a finer k-mesh than the energies' moved an energy of adsorption by up to 0.005 eV (0.2%), and more held layers by 0.08 eV (3.8%), where the percentages are of those energies' mean size. The moments lie in the slab's held underside, and the calculated crystal has none. They vary by a few μB a cell with the method and the k-mesh, at little cost in energy. r²SCAN+rVV10 would make the clean slab a stronger magnet, and 10 meV an atom lower than without spin, but that state isn't used.", "method": "Plane-wave PAW DFT in our DFT code. rev-vdW-DF2 made the structures and vibrations, from starts that learned potentials proposed, and r²SCAN+rVV10, optB88-vdW and RPBE are single points on those structures. optB88-vdW is close kin to rev-vdW-DF2, so their agreement shows little, and RPBE has no dispersion, so it binds large fragments too weakly. A star marks what is adsorbed. Each fragment is alone in its cell on a clean face, where a film that grows is crowded and rough. Energies are electronic, with no zero-point energy unless they say so. The slab is Ti54Si36, with its lowest 48 atoms held, in a cell of 1.44 nm² by 25 Å, with a dipole correction. Its k-mesh is 2×2 shifted for structures and 3×3 shifted for energies, which are extrapolated from a Gaussian smearing of 0.2 eV. Each energy had a search for lower electronic states. rev-vdW-DF2's also tested for a magnet, and the other methods have spin only where it found one. Wavenumbers are with the slab held still, so by the reduced mass the stretch of a bond to one of its atoms is too low, by up to about half where that atom is much the lighter. Reactants and products are each at their lowest found, and apart, from runs that aren't among those timed here. Atoms count as bonded within 1.22 times the sum of their covalent radii plus 0.1 Å, and hollows of different stacking aren't told apart.", "search": "The learned potential PET-MAD began 18 scans and 40 guesses with the bonds half made, and refined the lowest, which it also tried at 24 other places. Another learned potential climbed from 32 copies of the lowest tops. DFT tried 3 of the lowest paths, and a lower one may exist. Moves between sites and conformers are taken to be faster than the step. One calculator jumped between all these structures, which is the likely cause of any warning on its trajectory's energy.", "known_errors": ["Against 15 barriers of small molecules on Ru, Rh, Ir and NiAl, derived from measurements (three are those of functionals that match molecular beams, one of them RPBE), the mean absolute error was 0.41 eV (46% of the mean size) in rev-vdW-DF2, 0.50 (55%) in r²SCAN+rVV10, 0.35 (39%) in optB88-vdW and 0.16 (18%) in RPBE. On average rev-vdW-DF2 put the 7 from the gas 0.56 eV (77%) too low, the 5 splittings on the surface 0.29 eV (31%) too low and the 3 recombinations 0.28 eV (22%) too high. In rev-vdW-DF2, 29 differences between them of over 0.2 eV (0.87 on average) were 58% off, and 86% had the right sign. So rev-vdW-DF2 missed our pass mark (0.2 eV and 25%, with differences under 50% off and 85% right in sign). RPBE met it. Trends between faces are barely tested. No measured case had a halogen, a precursor or a large ligand, or was on Mo or a silicide.", "In all 26 whole reactions that were checked against tabulated enthalpies (of metal halides, carbonyls and RuO₄), all four methods put the way from the gaseous precursor to the film too far uphill, by a mean 1.6 to 1.9 eV a molecule (47% to 57% of the mean size). Their spread doesn't show this error, and how it's shared among the steps is unknown.", "A random 162 steps were searched again on PET-MAD alone, about three times as hard and from another seed. In rev-vdW-DF2 its top was over 0.1 eV lower (about 14% of a typical barrier) in 24, and that much higher in 11. Only 10 of the lower ones were converged saddles that lead to the products, and those were at most 0.5 eV lower.", "As a test of the program alone, VASP made r²SCAN+rVV10 single points on the same structures for 1099 steps of smaller fragments without spin. Its barriers differed from our DFT code's by a mean 0.004 eV (0.6% of their mean size), and by at most 0.03."], "outcome": "The top is a saddle that was converged on DFT's forces, with a negative curvature along its mode. DFT relaxations from its two sides gave the structures before and after it. Those could stop at 0.05 eV/Å, so either may be a shelf and no true minimum.", "top_above_the_reactants_eV": {"rev-vdW-DF2": 0.76, "r²SCAN+rVV10": 0.85, "optB88-vdW": 0.79, "RPBE": 0.75, "range": "0.10 eV, 13% of their mean size (0.09 eV without RPBE)"}, "reaction_energy_eV": {"rev-vdW-DF2": 0.35, "r²SCAN+rVV10": 0.4, "optB88-vdW": 0.48, "RPBE": 0.64, "range": "0.29 eV, 62% of their mean size (0.13 eV without RPBE)", "signs": "agree"}, "rates": {"about": "By transition-state theory, at kT/h over the highest in free energy of the top and the two sides, with no tunnelling, diffusion or count of equivalent paths. Where two fragments meet, a constant is per site, and is to be multiplied by both coverages. The adsorbate's atoms vibrate harmonically on a rigid slab, with imaginary modes and those under 50 cm⁻¹ raised to that, which understates the entropy of what is loosely bound.", "°C": [200, 300, 400], "forward": {"rev-vdW-DF2_zero_point_change_to_the_top_eV": -0.04, "rev-vdW-DF2_prefactor_over_the_top_at_300_°C_per_s": "8.6e+12", "log10_rate_constant_per_s": {"rev-vdW-DF2": [5.2, 6.6, 7.6], "r²SCAN+rVV10": [4.2, 5.8, 6.9], "optB88-vdW": [4.8, 6.3, 7.3], "RPBE": [5.3, 6.7, 7.6], "range": [1.1, 0.9, 0.7], "range_without_RPBE": [1.0, 0.8, 0.7]}}, "backward": {"rev-vdW-DF2_zero_point_change_to_the_top_eV": 0.01, "rev-vdW-DF2_prefactor_over_the_top_at_300_°C_per_s": "3.8e+13", "log10_rate_constant_per_s": {"rev-vdW-DF2": [9.1, 9.9, 10.5], "r²SCAN+rVV10": [8.6, 9.5, 10.2], "optB88-vdW": [10.0, 10.7, 11.2], "RPBE": [12.3, 12.6, 12.8], "range": [3.7, 3.1, 2.6], "range_without_RPBE": [1.4, 1.2, 1.0]}}}, "in_rev-vdW-DF2": {"apart": {"Ti(CH3NCH2)(N(CH3)2)*": "Ti to 2 Si and 3 Ti; C to 2 Ti; H to 1 Ti; N to 1 Ti (×2)", "Ti(N(CH3)2)*": "Ti to 3 Si and 4 Ti; N to 1 Ti; C to 1 Ti; H to 1 Ti", "CH3NCH2*": "C to 1 Si and 1 Ti; H to 1 Ti; N to 3 Ti; C to 1 Ti"}, "along_the_path": {"before": {"eV_against_the_top_on_the_structures_mesh": -0.76, "parting_Ti1–N5_Å": 2.08, "bonded": "Ti to 3 Si and 3 Ti; C to 2 Ti; H to 1 Ti; N to 1 Ti (×2)"}, "top": {"eV_against_the_top_on_the_structures_mesh": 0.0, "parting_Ti1–N5_Å": 4.0, "bonded": "Ti to 3 Si and 4 Ti; C to 2 Ti; N to 1 Ti (×2)"}, "after": {"eV_against_the_top_on_the_structures_mesh": -0.14, "parting_Ti1–N5_Å": 4.25, "bonded": "Ti to 3 Si and 4 Ti; C to 2 Ti; H to 1 Ti; N to 2 Ti; N to 1 Ti"}}, "at_the_top": {"bonds_to_the_slab_Å": {"Ti1–Ti(s)": [2.54, 2.83, 3.18, 3.33], "Ti1–Si(s)": [2.59, 2.6, 2.69], "C2–Ti(s)": [2.19, 2.33], "N5–Ti(s)": [1.99], "N14–Ti(s)": [2.18]}, "own_bonds_Å": {"C2–N5": 1.42, "N5–C6": 1.46, "Ti1–N14": 2.13, "C10–N14": 1.48, "N14–C15": 1.48}, "bader_charge_e": -0.5, "bader_charges_e": {"Ti1": 1.1, "C2": -0.15, "N5": -1.15, "C6": 0.33, "C10": 0.29, "N14": -1.18, "C15": 0.29}, "work_function_eV": {"clean": 4.54, "with_it": 3.73}, "d_band_centre_of_the_bonded_atoms_when_clean_eV": 0.99, "moment_of_the_cell_μB": {"clean": 2.07, "with_it": 3.46}, "largest_move_of_a_slab_atom_Å": 0.33, "wavenumbers_cm-1": "106i 84 90 105 114 162 165 169 184 188 207 227 229 260 284 316 338 348 488 514 541 885 913 1005 1059 1064 1065 1078 1090 1107 1142 1184 1188 1335 1376 1390 1401 1419 1428 1429 1430 1435 1447 2578 2676 2860 2863 2886 2902 2914 2933 2992 3009 3009", "structure_Å": "Ti1 0.00 0.00 1.25; C2 -4.63 0.06 1.41; H3 -4.26 -0.88 1.91; H4 -5.65 0.25 1.86; N5 -3.80 1.20 1.57; C6 -3.95 1.99 2.78; H7 -3.58 1.42 3.65; H8 -3.37 2.93 2.69; H9 -5.01 2.25 2.96; C10 -0.92 -2.49 2.89; H11 -0.72 -3.54 3.16; H12 -1.83 -2.47 2.27; H13 -1.12 -1.94 3.84; N14 0.23 -1.90 2.17; C15 1.40 -2.04 3.06; H16 1.19 -1.62 4.06; H17 2.28 -1.52 2.64; H18 1.67 -3.11 3.20; Ti(s) 0.03 0.22 -1.29; Ti(s) 2.19 2.05 -0.21; Ti(s) 0.51 -2.54 0.11; Ti(s) -2.65 1.16 -0.06; Si(s) 2.17 -0.61 -0.05; Si(s) -1.79 -1.24 -0.16; Si(s) -0.30 2.44 0.14; Ti(s) -4.33 -1.57 -0.24; Ti(s) -5.78 1.04 -0.18"}}, "doubts": ["Some of these results are doubtful; see the notes after them."], "notes_on_the_results": {"doubts": ["Ti(CH3NCH2)(N(CH3)2)* has no spin in r²SCAN+rVV10, which would make the slab a stronger magnet. Its energy includes rev-vdW-DF2's change with spin less the clean slab's, of -0.04 eV.", "Ti(CH3NCH2)(N(CH3)2)* had the program's warning on its electronic state: unconfirmed state.", "Ti(N(CH3)2)* has no spin in r²SCAN+rVV10, which would make the slab a stronger magnet. Its energy includes rev-vdW-DF2's change with spin less the clean slab's, of -0.03 eV.", "Ti(N(CH3)2)* had the program's warning on its electronic state: unconfirmed state.", "CH3NCH2* has no spin in r²SCAN+rVV10, which would make the slab a stronger magnet. Its energy includes rev-vdW-DF2's change with spin less the clean slab's, of -0.02 eV.", "CH3NCH2* had the program's warning on its electronic state: unconfirmed state.", "The top has no spin in r²SCAN+rVV10, which would make the slab a stronger magnet. Its energy includes rev-vdW-DF2's change with spin less the clean slab's, of -0.04 eV.", "The top had the program's warning on its electronic state: unconfirmed state."]}, "run_times": ["a search for a fragment's poses with the learned potential PET-MAD (108 atoms): 1,100 s on 16 vCPUs (Intel Xeon).", "a search for a step's saddles with the learned potential PET-MAD (108 atoms): 1,880 s on 16 vCPUs (Intel Xeon).", "rev-vdW-DF2 search for a saddle and its ends in our DFT code, with the learned potential PET-MAD choosing the steps, 2 runs (108 atoms): 2,015 to 3,841 s each on 16 vCPUs (Intel Xeon).", "rev-vdW-DF2 relaxation of a slab in our DFT code (90 atoms): 360 s on 16 vCPUs (AMD EPYC).", "rev-vdW-DF2 single point on a slab in our DFT code, with a search for lower electronic states, 4 runs (90 to 108 atoms): 38 to 9,352 s each on 16 vCPUs (AMD EPYC, Intel Xeon).", "r²SCAN+rVV10 single point on a slab in our DFT code, with a search for lower electronic states, 2 runs (90 to 108 atoms): 292 to 334 s each on 16 vCPUs (AMD EPYC, Intel Xeon).", "optB88-vdW single point on a slab in our DFT code, with a search for lower electronic states (90 atoms): 889 s on 16 vCPUs (AMD EPYC).", "RPBE single point on a slab in our DFT code, with a search for lower electronic states (90 atoms): 1,175 s on 16 vCPUs (AMD EPYC).", "searches for saddles and their ends with a learned potential, and not DFT (108 atoms): 48 s on one shared H100.", "rev-vdW-DF2 single point on a slab in our DFT code, with a search for lower electronic states (108 atoms): 1,054 s on 32 vCPUs (AMD EPYC).", "optB88-vdW single point on a slab in our DFT code, with a search for lower electronic states (108 atoms): 543 s on 32 vCPUs (AMD EPYC).", "RPBE single point on a slab in our DFT code, with a search for lower electronic states (108 atoms): 330 s on 32 vCPUs (AMD EPYC).", "rev-vdW-DF2 force constants of an adsorbate by finite differences in our DFT code, 3 runs (108 atoms): 1,404 to 1,730 s each on 16 vCPUs (AMD EPYC, Intel Xeon)."]}